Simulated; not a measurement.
{"series": "Nb_W in monolayer WS₂", "what_changes": "the biaxial strain", "about": "These values are gathered from the members' own records, and the series may have further members that aren't given here. A pair of members is compared in the methods that have both. The methods disagree on it if two put it in opposite orders, each by more than any stated margin, and it's otherwise too close to tell if one is within that margin. Signs are counted likewise. A percentage is null where the mean size is within the margin. Agreement between methods doesn't show that they're right.", "quantities": [{"quantity": "the neutral defect's formation energy, with every element from its own phase, in eV", "methods_and_checks": ["Plane-wave DFT, of single defects or pairs in free-standing monolayers, in cells of 72 to 252 sites at Γ, with no spin–orbit coupling. Each charge's lowest shape and spin was searched for, and charged cells are corrected to a lone defect. HSE06, r²SCAN+rVV10 and rev-vdW-DF2 are relaxed on their own lattices. The screened hybrid, whose exact exchange follows the sheet's screening, is a single point on HSE06's structure. X_Y is X on a site of Y, v a vacancy, ad an adatom and i an interstitial. The levels missed their lab check, by about 15% of the gap against 12 that were measured on substrates, and ordered those no better than chance. HSE06's type of doping was right in 24 of 26 cases. No formation energy was checked against a measurement."], "members": [{"member": "-2%", "note": "The defect overlaps its images, so this value depends on the cell's size. In r²SCAN+rVV10 it moves by +0.16 eV from Γ to the zone's boundary. In r²SCAN+rVV10 and rev-vdW-DF2 a carrier spreads over the cell, unlike in HSE06.", "HSE06": -0.34, "r²SCAN+rVV10": -0.44, "rev-vdW-DF2": -0.34}, {"member": "0%", "HSE06": -0.55, "r²SCAN+rVV10": -0.63, "rev-vdW-DF2": -0.48}, {"member": "+2%", "HSE06": -0.88, "r²SCAN+rVV10": -0.99, "rev-vdW-DF2": -0.77}, {"member": "+4%", "HSE06": -1.22, "r²SCAN+rVV10": -1.34, "rev-vdW-DF2": -1.1}], "agreement": {"margin": 0.1, "all methods": {"on_each_member's_sign": {"agree": 4, "disagree": 0}, "on_each_pair's_order": {"agree": 6, "disagree": 0}}, "r²SCAN+rVV10 against HSE06": {"on_each_member's_sign": {"agree": 4, "disagree": 0}, "on_each_pair's_order": {"agree": 6, "disagree": 0}, "mean_difference": -0.103, "mean_absolute_difference_as_percent_of_the_mean_size": 13.7, "mean_absolute_difference_in_changes_between_members_as_percent_of_their_mean_size": 4.4}, "rev-vdW-DF2 against HSE06": {"on_each_member's_sign": {"agree": 4, "disagree": 0}, "on_each_pair's_order": {"agree": 6, "disagree": 0}, "mean_difference": 0.075, "mean_absolute_difference_as_percent_of_the_mean_size": 10.0, "mean_absolute_difference_in_changes_between_members_as_percent_of_their_mean_size": 13.5}}}, {"quantity": "the (+1/0) level, in eV above the middle of each method's own gap", "methods_and_checks": ["Plane-wave DFT, of single defects or pairs in free-standing monolayers, in cells of 72 to 252 sites at Γ, with no spin–orbit coupling. Each charge's lowest shape and spin was searched for, and charged cells are corrected to a lone defect. HSE06, r²SCAN+rVV10 and rev-vdW-DF2 are relaxed on their own lattices. The screened hybrid, whose exact exchange follows the sheet's screening, is a single point on HSE06's structure. X_Y is X on a site of Y, v a vacancy, ad an adatom and i an interstitial. The levels missed their lab check, by about 15% of the gap against 12 that were measured on substrates, and ordered those no better than chance. HSE06's type of doping was right in 24 of 26 cases. No formation energy was checked against a measurement."], "members": [{"member": "-2%", "note": "No such level was found in or near the gap."}, {"member": "0%", "note": "HSE06's gap is 2.36 eV. The defect overlaps its images, so this value depends on the cell's size. In r²SCAN+rVV10 it moves by -0.14 eV from Γ to the zone's boundary.", "HSE06": -1.43, "screened hybrid": -1.39, "r²SCAN+rVV10": -1.26}, {"member": "+2%", "note": "HSE06's gap is 1.87 eV.", "HSE06": -1.2, "screened hybrid": -1.16, "r²SCAN+rVV10": -1.02, "rev-vdW-DF2": -1.01}, {"member": "+4%", "note": "HSE06's gap is 1.38 eV. The defect overlaps its images, so this value depends on the cell's size.", "HSE06": -0.93, "screened hybrid": -0.89}], "agreement": {"margin": 0.1, "all methods": {"on_each_member's_sign": {"agree": 3, "disagree": 0}, "on_each_pair's_order": {"agree": 3, "disagree": 0}}, "screened hybrid against HSE06": {"on_each_member's_sign": {"agree": 3, "disagree": 0}, "on_each_pair's_order": {"agree": 3, "disagree": 0}, "mean_difference": 0.04, "mean_absolute_difference_as_percent_of_the_mean_size": 3.4, "mean_absolute_difference_in_changes_between_members_as_percent_of_their_mean_size": 0.0}, "r²SCAN+rVV10 against HSE06": {"on_each_member's_sign": {"agree": 2, "disagree": 0}, "on_each_pair's_order": {"agree": 1, "disagree": 0}, "mean_difference": 0.175, "mean_absolute_difference_as_percent_of_the_mean_size": 13.3, "mean_absolute_difference_in_changes_between_members_as_percent_of_their_mean_size": 4.3}}}, {"quantity": "the (0/-1) level, in eV above the middle of each method's own gap", "methods_and_checks": ["Plane-wave DFT, of single defects or pairs in free-standing monolayers, in cells of 72 to 252 sites at Γ, with no spin–orbit coupling. Each charge's lowest shape and spin was searched for, and charged cells are corrected to a lone defect. HSE06, r²SCAN+rVV10 and rev-vdW-DF2 are relaxed on their own lattices. The screened hybrid, whose exact exchange follows the sheet's screening, is a single point on HSE06's structure. X_Y is X on a site of Y, v a vacancy, ad an adatom and i an interstitial. The levels missed their lab check, by about 15% of the gap against 12 that were measured on substrates, and ordered those no better than chance. HSE06's type of doping was right in 24 of 26 cases. No formation energy was checked against a measurement."], "members": [{"member": "-2%", "note": "HSE06's gap is 2.55 eV. The defect overlaps its images, so this value depends on the cell's size. In r²SCAN+rVV10 it moves by -0.17 eV from Γ to the zone's boundary. In r²SCAN+rVV10, rev-vdW-DF2 and r²SCAN+rVV10 with spin–orbit coupling a carrier spreads over the cell, unlike in HSE06.", "HSE06": -0.71, "screened hybrid": -0.66, "r²SCAN+rVV10": -0.55, "rev-vdW-DF2": -0.45}, {"member": "0%", "note": "HSE06's gap is 2.36 eV. In r²SCAN+rVV10 with spin–orbit coupling a carrier spreads over the cell, unlike in HSE06.", "HSE06": -0.57, "screened hybrid": -0.53, "r²SCAN+rVV10": -0.45, "rev-vdW-DF2": -0.45}, {"member": "+2%", "note": "HSE06's gap is 1.87 eV.", "HSE06": -0.34, "screened hybrid": -0.3, "r²SCAN+rVV10": -0.23, "rev-vdW-DF2": -0.23}, {"member": "+4%", "note": "HSE06's gap is 1.38 eV.", "HSE06": -0.14, "screened hybrid": -0.11, "r²SCAN+rVV10": -0.03, "rev-vdW-DF2": -0.04}], "agreement": {"margin": 0.1, "all methods": {"on_each_member's_sign": {"agree": 3, "disagree": 0, "too_close_to_tell": 1}, "on_each_pair's_order": {"agree": 5, "disagree": 0, "too_close_to_tell": 1}}, "screened hybrid against HSE06": {"on_each_member's_sign": {"agree": 4, "disagree": 0}, "on_each_pair's_order": {"agree": 6, "disagree": 0}, "mean_difference": 0.04, "mean_absolute_difference_as_percent_of_the_mean_size": 9.1, "mean_absolute_difference_in_changes_between_members_as_percent_of_their_mean_size": 3.1}, "r²SCAN+rVV10 against HSE06": {"on_each_member's_sign": {"agree": 3, "disagree": 0, "too_close_to_tell": 1}, "on_each_pair's_order": {"agree": 5, "disagree": 0, "too_close_to_tell": 1}, "mean_difference": 0.125, "mean_absolute_difference_as_percent_of_the_mean_size": 28.4, "mean_absolute_difference_in_changes_between_members_as_percent_of_their_mean_size": 8.2}, "rev-vdW-DF2 against HSE06": {"on_each_member's_sign": {"agree": 3, "disagree": 0, "too_close_to_tell": 1}, "on_each_pair's_order": {"agree": 5, "disagree": 0, "too_close_to_tell": 1}, "mean_difference": 0.147, "mean_absolute_difference_as_percent_of_the_mean_size": 33.5, "mean_absolute_difference_in_changes_between_members_as_percent_of_their_mean_size": 25.3}}}]}